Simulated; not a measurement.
{"formula": "NbPd6Au5", "space_group": "Cmmm", "property": "Mössbauer parameters", "of": {"nucleus": "197Au"}, "method": {"name": "r²SCAN", "program": "dft", "known_error": "Those of linear gold(I) were 11 to 38% too small, and those of square-planar gold(III) up to 1.9 mm/s off, most of all where the measured one is near zero."}, "notes": ["Spin–orbit coupling is left out, which can move the gradients at and beside Au. In our tests it moved some heavy elements' by next to nothing, and Bi's in Bi₂Se₃ by over half."], "structure": {"cell": {"a": 4.059, "b": 12.223, "c": 7.783}, "sites": [["Nb", "2a", 0, 0, 0], ["Pd", "4l", 0, 0.5, 0.2377], ["Pd", "8n", 0, 0.1622, 0.2444], ["Au", "2d", 0, 0, 0.5], ["Au", "4i", 0, 0.334, 0], ["Au", "4j", 0, 0.334, 0.5]], "relaxed_in": "r²SCAN", "starting_structure": "a calculated one from the Alexandria database"}, "values": {"sites": {"Au1": {"isomer_shift_mm_per_s": null, "quadrupole_splitting_mm_per_s": -0.58, "Vzz_1e21_V_per_m2": -5.06, "asymmetry": 0.74, "Vzz_axis": "along b"}, "Au2": {"isomer_shift_mm_per_s": null, "quadrupole_splitting_mm_per_s": -0.92, "Vzz_1e21_V_per_m2": -8.65, "asymmetry": 0.01, "Vzz_axis": "along c"}, "Au3": {"isomer_shift_mm_per_s": null, "quadrupole_splitting_mm_per_s": -0.32, "Vzz_1e21_V_per_m2": -2.88, "asymmetry": 0.62, "Vzz_axis": "along a"}}}, "ground_state": {"method": "r²SCAN", "program": "dft", "energy_above_hull_meV_per_atom": 0, "magnetic_order": "none"}, "notes_on_the_results": {"notes": ["The parameters are for atoms at rest. Velocities are for the γ ray of 77.3 keV. The splitting has the sign of eQVzz, for the ground level's tabulated quadrupole moment Q of +547 mb (Stone, IAEA, INDC(NDS)-0833, 2021). A site's number counts its element's sites in the structure's order.", "At Au1 the isomer shift comes out as +0.58 mm/s.", "At Au2 the isomer shift comes out as +2.13 mm/s.", "At Au3 the isomer shift comes out as +0.46 mm/s.", "By Löwdin's projections in the DFT code, Au1's d orbitals hold 9.75 electrons, and dxy + dx²−y² − (dxz + dyz)/2 − dz² is +0.01, with z along the axis of Vzz; Au2's d orbitals hold 9.64 electrons, and dxy + dx²−y² − (dxz + dyz)/2 − dz² is −0.05, with z along the axis of Vzz; Au3's d orbitals hold 9.75 electrons, and dxy + dx²−y² − (dxz + dyz)/2 − dz² is +0.01, with z along the axis of Vzz. These counts move charge from anions to cations, so they compare only between sites with like neighbours, and to about 0.03 electron. A positive imbalance makes Vzz more positive, but uneven p orbitals, which aren't counted, often outweigh it.", "The isomer shift is against a source in Pt, from the density at the nucleus by a straight line that is fitted to the measured shifts of 12 sites. It misses those by nearly a fifth of their range, so the shift isn't given as a value."]}, "run_times": {"this_property": ["r²SCAN single point with electric field gradients (12 atoms, 960 k-points): 4.2 min on 4 vCPUs (Intel Xeon).", "r²SCAN single point with electric field gradients on a coarser k-mesh as a check (12 atoms, 480 k-points): 66 s on 4 vCPUs (Intel Xeon).", "r²SCAN single point (12 atoms, 480 k-points): 20 s on 16 vCPUs (AMD EPYC).", "Together these used 27 vCPU-minutes."]}}